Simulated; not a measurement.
{"formula": "C14H18N4O2S2Si", "space_group": "C2", "property": "electric field gradients and quadrupole couplings", "method": {"name": "r²SCAN+rVV10", "program": "dft", "known_error": "In our tests on 74 crystals, 83 quadrupole couplings of various elements lay typically 10% from the measured ones, and within 25% four times in five, though small ones can be far off."}, "notes": ["The gradients are for atoms at rest. Vzz is the tensor's principal value of largest size. A coupling is the size of eQVzz/h, for the isotope's tabulated quadrupole moment Q (Stone, IAEA, INDC(NDS)-0833, 2021). A site's number counts its element's sites in the structure's order.", "Our tests had no ²H, and no ¹⁴N in a molecule. Where water or a CH₃, NH₃ or NH₄ group turns, a measured coupling is an average, and can be far smaller.", "The remaining notes are on the crystal's structure and ground state.", "In a crystal of molecules, the gap in r²SCAN+rVV10 was typically 35 to 45% narrower than by G₀W₀ in our tests."], "caution": "Some of these results are doubtful; see the notes after them.", "values": {"sites": {"N1": {"Vzz_1e21_V_per_m2": 4.6, "asymmetry": 0.34, "Vzz_axis": "at 35° to its shortest bond (to C)", "isotope": "14N", "quadrupole_coupling_size_MHz": 2.27, "highest_NQR_line_MHz": 1.9}, "N2": {"Vzz_1e21_V_per_m2": -0.48, "asymmetry": 0.49, "Vzz_axis": "at 31° to its shortest bond (to C)", "isotope": "14N", "quadrupole_coupling_size_MHz": 0.237, "highest_NQR_line_MHz": 0.206}, "H1": {"Vzz_1e21_V_per_m2": 2.7, "asymmetry": 0.02, "isotope": "2H", "quadrupole_coupling_size_MHz": 0.187, "highest_NQR_line_MHz": 0.141}, "H2": {"Vzz_1e21_V_per_m2": 2.75, "asymmetry": 0.06, "isotope": "2H", "quadrupole_coupling_size_MHz": 0.19, "highest_NQR_line_MHz": 0.145}, "H3": {"Vzz_1e21_V_per_m2": 2.74, "asymmetry": 0.02, "isotope": "2H", "quadrupole_coupling_size_MHz": 0.19, "highest_NQR_line_MHz": 0.143}, "H4": {"Vzz_1e21_V_per_m2": 2.89, "asymmetry": 0.14, "isotope": "2H", "quadrupole_coupling_size_MHz": 0.2, "highest_NQR_line_MHz": 0.157}, "H5": {"Vzz_1e21_V_per_m2": 2.62, "asymmetry": 0.05, "isotope": "2H", "quadrupole_coupling_size_MHz": 0.181, "highest_NQR_line_MHz": 0.138}, "H6": {"Vzz_1e21_V_per_m2": 2.8, "asymmetry": 0.04, "isotope": "2H", "quadrupole_coupling_size_MHz": 0.193, "highest_NQR_line_MHz": 0.147}, "H7": {"Vzz_1e21_V_per_m2": 2.77, "asymmetry": 0.05, "isotope": "2H", "quadrupole_coupling_size_MHz": 0.191, "highest_NQR_line_MHz": 0.146}, "H8": {"Vzz_1e21_V_per_m2": 2.79, "asymmetry": 0.03, "isotope": "2H", "quadrupole_coupling_size_MHz": 0.193, "highest_NQR_line_MHz": 0.146}, "H9": {"Vzz_1e21_V_per_m2": 2.79, "asymmetry": 0.03, "isotope": "2H", "quadrupole_coupling_size_MHz": 0.193, "highest_NQR_line_MHz": 0.146}, "Si": {"Vzz_1e21_V_per_m2": 1.54, "asymmetry": 0.49}, "C1": {"Vzz_1e21_V_per_m2": 2.73, "asymmetry": 0.34}, "C2": {"Vzz_1e21_V_per_m2": -4.05, "asymmetry": 0.8}, "C3": {"Vzz_1e21_V_per_m2": 4.03, "asymmetry": 0.54}, "C4": {"Vzz_1e21_V_per_m2": -0.63, "asymmetry": 0.73}, "C5": {"Vzz_1e21_V_per_m2": 0.73, "asymmetry": 0.63}, "C6": {"Vzz_1e21_V_per_m2": 0.94, "asymmetry": 0.79}, "C7": {"Vzz_1e21_V_per_m2": -3.39, "asymmetry": 0.01}, "O": {"Vzz_1e21_V_per_m2": 13.0, "asymmetry": 0.41, "isotope": "17O", "quadrupole_coupling_size_MHz": 8.06, "highest_NQR_line_MHz": 2.34}, "S": {"Vzz_1e21_V_per_m2": 19.5, "asymmetry": 0.02, "isotope": "33S", "quadrupole_coupling_size_MHz": 32.7, "highest_NQR_line_MHz": 16.4}}}, "structure": {"cell": {"a": 13.348, "b": 8.528, "c": 8.763, "beta": 122.83}, "sites": [["N", "4c", 0.0573, 0, 0.9216], ["N", "4c", 0.1398, 0.8386, 0.2256], ["H", "4c", 0.0324, 0.4769, 0.6855], ["H", "4c", 0.0477, 0.2485, 0.905], ["H", "4c", 0.0489, 0.2031, 0.6667], ["H", "4c", 0.1318, 0.8309, 0.654], ["H", "4c", 0.1353, 0.1694, 0.127], ["H", "4c", 0.1526, 0.5582, 0.679], ["H", "4c", 0.155, 0.0884, 0.6531], ["H", "4c", 0.1767, 0.4758, 0.8838], ["H", "4c", 0.1973, 0.1914, 0.8539], ["Si", "2a", 0, 0.8374, 0], ["C", "4c", 0.054, 0.1532, 0.9924], ["C", "4c", 0.0899, 0.697, 0.8149], ["C", "4c", 0.0924, 0.9845, 0.8081], ["C", "4c", 0.103, 0.8356, 0.7478], ["C", "4c", 0.1154, 0.5438, 0.7622], ["C", "4c", 0.1253, 0.1244, 0.7414], ["C", "4c", 0.2135, 0.8535, 0.381], ["O", "4c", 0.0576, 0.6881, 0.9307], ["S", "4c", 0.1843, 0.3763, 0.4093]], "relaxed_in": "r²SCAN+rVV10", "starting_structure": "a measured one from the Crystallography Open Database"}, "ground_state": {"method": "r²SCAN+rVV10", "program": "dft", "energy_above_hull_meV_per_atom": 208, "magnetic_order": "none"}, "notes_on_the_results": {"notes": ["By Löwdin's projections, N1's p orbital along the axis of Vzz holds 1.17 electrons, and the two across it 1.43 each on average; N2's p orbital along the axis of Vzz holds 1.36 electrons, and the two across it 1.34 each on average. These counts move charge from anions to cations, so they compare only between sites with like neighbours, and to about 0.03 electron. In our tests such counts followed large changes of a gradient, but not always those of about 10%.", "Where the asymmetry is near 1, Vzz's sign and axis say little."]}, "run_times": {"this_property": ["r²SCAN+rVV10 single point with electric field gradients (41 atoms, 100 k-points): 19 s on 16 vCPUs (AMD EPYC).", "r²SCAN+rVV10 single point (41 atoms, 100 k-points): 34 s on 16 vCPUs (AMD EPYC).", "Together these used 14 vCPU-minutes."]}}